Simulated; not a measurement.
{"formula": "Ag2Cr2SiS6", "space_group": "C2/m", "property": "magnetic ground state among collinear orders", "method": {"name": "r²SCAN", "program": "dft", "known_error": "On insulators without a U in our tests, it told rightly whether a magnet has a net moment or is an antiferromagnet in 124 of 135, missed measured ordered moments by 0.4 μB on average, and gave an order to 9 of 22 that really have none. Its competing phases and elements may have used any of our builds. Put on one zero, their energies agreed within 0.13 meV per atom in nine of ten, but about one magnetic run in fifty ended in another state."}, "notes": ["The moments are spins alone, and a site's is that within a sphere whose radius is about 0.4 of its atom's shortest bond.", "A label such as S2 counts that element's sites, in the structure's order."], "caution": "Some of these results are doubtful; see the notes after them.", "structure": {"cell": {"a": 6.023, "b": 10.257, "c": 7.147, "beta": 96.22}, "sites": [["Ag", "4g", 0, 0.1526, 0], ["Cr", "4h", 0, 0.3411, 0.5], ["Si", "2c", 0, 0, 0.5], ["S", "4i", 0.3366, 0, 0.6859], ["S", "8j", 0.1392, 0.1627, 0.323]], "relaxed_in": "r²SCAN", "starting_structure": "a calculated one from the Alexandria database"}, "values": {"magnetic_order": "antiferromagnetic", "kind_of_order_is_decided_in_this_method": true, "net_moment_μB_per_formula_unit": 0.0, "site_moments_μB": {"Cr": [2.67, -2.67], "S2": [0.05, -0.05]}, "list_of_orders": [{"order": "the ground state's order (spins opposed in all of the Cr–Cr pairs at 3.37 Å, none at 3.51 Å and all at 7.17 Å)", "energy_meV_per_magnetic_atom": -18.4}, {"order": "spins opposed in all of the Cr–Cr pairs at 3.37 Å, none at 3.51 Å and none at 7.17 Å", "energy_meV_per_magnetic_atom": -17.7}, {"order": "spins opposed in all of the Cr–Cr pairs at 3.37 Å, half at 3.51 Å and all at 7.17 Å", "energy_meV_per_magnetic_atom": -14.0}, {"order": "spins opposed in all of the Cr–Cr pairs at 3.37 Å, half at 3.51 Å and none at 7.17 Å", "energy_meV_per_magnetic_atom": -13.7}, {"order": "parallel spins", "energy_meV_per_magnetic_atom": 0}]}, "ground_state": {"method": "r²SCAN", "program": "dft", "energy_above_hull_meV_per_atom": 35}, "notes_on_the_results": {"notes": ["By their coarse meshes of k-points, the list's energies can be several meV off.", "Spins are opposed in all of the Cr–Cr pairs at 3.26 Å and in none at 3.54 Å.", "This is the lowest state found from 13 collinear starts. The list's distances and energies, per Cr, are from rougher runs with fewer k-points, on the structure relaxed from parallel spins. With the two compared states relaxed and with the full k-points, this state lies 29 meV per Cr below parallel spins. The list leaves out further states, from −13.7 up.", "Without a U, the gap in r²SCAN of a compound with moments on an open d shell can be several times too narrow."]}}